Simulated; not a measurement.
{"material": "amorphous Zr₀.₉Mg₀.₁O₁.₉ on monolayer MoS₂", "family": "amorphous insulators on monolayer channels", "design": {"channel": "MoS2", "host": "Zr", "guest": "Mg", "share": 0.1, "nitrogen": 0}, "what": "one periodic stack of amorphous Zr₀.₉Mg₀.₁O₁.₉ and monolayer MoS₂, with two interfaces", "formula": "Mg4Mo12Zr35H8O78S24", "method": "A stack is periodic, with one perfect trigonal prismatic sheet of 12 formula units between the two faces of a film of the insulator. The film was melted and quenched alone by the learned potential PET-MAD, with every mass set to 25 u, and four hydrogens on each face, which extra anions balance (two H₂O in an oxide). Restraints kept it within 21 Å, the anions apart, and each hydrogen on an anion near its face. That potential, with D3's dispersion, laid the sheet on the film and set the stack's height. Then r²SCAN+rVV10 relaxed its atoms for up to about eight steps at Γ, and r²SCAN at one other k-point lined up the sheet and the film's middle by the potentials at their atoms. The insulator's edges are medians over 6 cells of the glass alone, which PET-MAD quenched and r²SCAN relaxed. They are from PBE0 with 1/ε∞ of exact exchange, in one snapshot of PET-MAD's zero-point and 300 K vibrations. The sheet is cut from the 2H crystal, as r²SCAN+rVV10 relaxes that. Its edges are the free sheet's in HSE06, each moved as spin–orbit coupling moves r²SCAN's. The code is our DFT code, but for the crystal, the spin–orbit shifts and the glass's ε∞, which are VASP's.", "check_against_measurements": {"summary": "This method failed its check, against 20 barriers for holes by photoemission on MoS₂ and WS₂ of one or more layers. A change of insulator was 1.31 eV off (root mean square), where 0.5 was allowed and predicting no change gives 1.28. The values were 1.0 eV off, and the worst, one each of TiO₂ and ZnO, 2.5 eV. Three changes of channel on silica were 0.95 eV off, against 0.57. Six conduction edges by internal photoemission were from 0.4 eV too low to 1.4 eV too high. These figures are from before hydrogen was tethered to the anions in the melt. The channel's gap, which the barrier for electrons subtracts, is unchecked, as are the density, the permittivity and the bonds.", "properties": {}}, "caveats": ["The barriers rest on the dipoles of the film's faces, which the potential and the assumed amount of hydrogen set, and the standard errors leave that out. The potential feels no long-range field, and nothing keeps a film unpolarised. So a stack's barriers are for the film's middle, between faces whose own can differ by 2 eV. An insulator that is grown on a sheet may meet it quite differently, and its screening of the sheet's gap isn't included.", "A stack has a gap if r²SCAN gives it over 0.3 eV at its one k-point. The others are averaged in, and the mean is unsound if they are the majority.", "By our own rule, a cell is partly crystallised if its cations' strongest Bragg peak is over half a perfect crystal's. Glassy ones have 0.15 to 0.4 of it, and some lie between.", "The hybrid's gaps of these glasses can miss those of real films by about 2 eV either way. Silica's is 9.9 eV against a measured 8.9 (Afanas'ev and Stesmans, 2000).", "The quick quench leaves defects in some films, such as molecules of water, or silicon with under four anions."], "against_photoemission": "This very pair wasn't compared. In the check's ZrO₂ on monolayer MoS₂, the barrier for holes is 1.51 eV below one group's measured value. In the check's ZrO₂ on multilayer MoS₂, the barrier for holes is 0.23 eV above one group's measured value. Those two groups' measurements conflict by about 1.7 eV, once the calculated change with thickness is allowed for. This design may miss by another amount.", "this_stack": {"electron_barrier_ev": 1.929, "hole_barrier_ev": 1.502, "r2scan_gap_at_one_k_point_ev": 2.117}, "mean_of_all_stacks": {"electron_barrier_ev": 2.022, "hole_barrier_ev": 1.409, "percent_with_a_gap": 100.0}, "partly_crystallised": false, "strongest_bragg_peak_of_the_cations": 0.312, "closest_pair_across_without_hydrogen": {"atoms": "S–O", "angstrom": 2.83}, "hydrogens_on_no_anion": 0, "oxygens_with_two_or_more_hydrogens": 0, "quench_ps": 14.1, "structure_from_learned_potential": {"lattice_angstrom": [[11.0, 0.0, 0.0], [-5.5, 9.526, 0.0], [0.0, 0.0, 24.584]], "sites_fractional": [["Mo", 0.1716, 0.6726, 0.0606], ["S", 0.8391, 0.3407, 0.9965], ["S", 0.8399, 0.3406, 0.1229], ["Mo", 0.3378, 0.0054, 0.0607], ["S", 0.0054, 0.6742, 0.9977], ["S", 0.0049, 0.672, 0.1242], ["Mo", 0.1718, 0.1738, 0.0609], ["S", 0.8371, 0.8391, 0.9985], ["S", 0.8369, 0.8398, 0.1245], ["Mo", 0.3378, 0.5068, 0.0602], ["S", 0.0047, 0.172, 0.9973], ["S", 0.0048, 0.1743, 0.1237], ["Mo", 0.5044, 0.8394, 0.0604], ["S", 0.172, 0.5072, 0.9969], ["S", 0.1712, 0.5062, 0.1233], ["Mo", 0.5049, 0.3412, 0.0599], ["S", 0.1712, 0.0062, 0.9991], ["S", 0.172, 0.0073, 0.1244], ["Mo", 0.6705, 0.6729, 0.061], ["S", 0.3375, 0.3401, 0.997], ["S", 0.3389, 0.3415, 0.1236], ["Mo", 0.8375, 0.0062, 0.0609], ["S", 0.5051, 0.6733, 0.9973], ["S", 0.5037, 0.6731, 0.1237], ["Mo", 0.6727, 0.1736, 0.0598], ["S", 0.3376, 0.8395, 0.9973], ["S", 0.3383, 0.8393, 0.1236], ["Mo", 0.8386, 0.5066, 0.0603], ["S", 0.5045, 0.173, 0.9971], ["S", 0.5046, 0.1742, 0.1223], ["Mo", 0.0041, 0.8391, 0.0616], ["S", 0.672, 0.5081, 0.9972], ["S", 0.6715, 0.5063, 0.1237], ["Mo", 0.0055, 0.3403, 0.0599], ["S", 0.6716, 0.0058, 0.9971], ["S", 0.6707, 0.007, 0.1236], ["Zr", 0.3597, 0.1057, 0.7196], ["O", 0.5084, 0.2895, 0.5695], ["O", 0.996, 0.0854, 0.7353], ["Zr", 0.6771, 0.4785, 0.6952], ["Zr", 0.3775, 0.3367, 0.6198], ["O", 0.9157, 0.4361, 0.4258], ["O", 0.5807, 0.5211, 0.6241], ["O", 0.1786, 0.6523, 0.7385], ["O", 0.6795, 0.1065, 0.4704], ["O", 0.838, 0.5406, 0.7541], ["O", 0.1396, 0.7641, 0.4806], ["Zr", 0.4799, 0.2428, 0.8406], ["O", 0.516, 0.1419, 0.7785], ["O", 0.3658, 0.0718, 0.5023], ["O", 0.2264, 0.6189, 0.5327], ["Zr", 0.2912, 0.2116, 0.3574], ["O", 0.3966, 0.536, 0.711], ["O", 0.3205, 0.1247, 0.6394], ["O", 0.1763, 0.8996, 0.7177], ["O", 0.0266, 0.4164, 0.3242], ["Zr", 0.5984, 0.2507, 0.3043], ["Zr", 0.8401, 0.4209, 0.8197], ["O", 0.1899, 0.9908, 0.3525], ["O", 0.9866, 0.9273, 0.4417], ["Zr", 0.281, 0.8683, 0.3374], ["Zr", 0.7015, 0.4777, 0.5532], ["O", 0.3132, 0.4807, 0.6028], ["O", 0.1261, 0.378, 0.7534], ["O", 0.3961, 0.8925, 0.4093], ["O", 0.2504, 0.2536, 0.5419], ["O", 0.9092, 0.5525, 0.5245], ["Zr", 0.8644, 0.2993, 0.4838], ["O", 0.6032, 0.6049, 0.4051], ["Zr", 0.9456, 0.7378, 0.4764], ["O", 0.0156, 0.8744, 0.9028], ["Mg", 0.6649, 0.466, 0.4053], ["O", 0.6419, 0.8028, 0.5879], ["Zr", 0.5493, 0.6968, 0.6607], ["Zr", 0.9588, 0.2132, 0.3525], ["O", 0.3156, 0.1333, 0.8889], ["Mg", 0.1594, 0.5372, 0.8057], ["Zr", 0.0061, 0.1429, 0.6556], ["Zr", 0.959, 0.1967, 0.7935], ["O", 0.4727, 0.2874, 0.4002], ["Zr", 0.6294, 0.9392, 0.5301], ["O", 0.0938, 0.5959, 0.6387], ["O", 0.8075, 0.1345, 0.6691], ["O", 0.7542, 0.1887, 0.3488], ["O", 0.4899, 0.4134, 0.8129], ["O", 0.2525, 0.8616, 0.5994], ["Zr", 0.4056, 0.0619, 0.5783], ["O", 0.2744, 0.1625, 0.7823], ["O", 0.9571, 0.036, 0.3304], ["Zr", 0.5957, 0.7101, 0.3436], ["O", 0.9432, 0.184, 0.4315], ["O", 0.4641, 0.3334, 0.7049], ["O", 0.5573, 0.019, 0.5823], ["Zr", 0.2046, 0.4926, 0.6729], ["O", 0.6708, 0.27, 0.6858], ["O", 0.268, 0.5256, 0.4396], ["O", 0.0459, 0.1441, 0.8512], ["O", 0.7444, 0.4443, 0.335], ["O", 0.6493, 0.389, 0.4792], ["O", 0.4978, 0.7814, 0.4832], ["O", 0.3099, 0.5044, 0.8273], ["Zr", 0.8387, 0.3293, 0.6359], ["O", 0.7507, 0.6768, 0.5189], ["Zr", 0.8123, 0.8836, 0.7394], ["O", 0.4244, 0.2592, 0.2944], ["O", 0.8775, 0.9096, 0.6593], ["O", 0.826, 0.9751, 0.5149], ["O", 0.7634, 0.0168, 0.7845], ["O", 0.2127, 0.2829, 0.6758], ["O", 0.1788, 0.67, 0.3758], ["Zr", 0.1332, 0.025, 0.8507], ["O", 0.3704, 0.7042, 0.6527], ["Zr", 0.6058, 0.0286, 0.3936], ["O", 0.016, 0.073, 0.58], ["O", 0.7836, 0.7475, 0.3047], ["O", 0.9881, 0.3601, 0.8528], ["Zr", 0.9552, 0.5351, 0.355], ["O", 0.4552, 0.4747, 0.507], ["Zr", 0.4167, 0.2692, 0.4837], ["O", 0.4083, 0.6348, 0.3209], ["Zr", 0.0961, 0.6802, 0.5661], ["O", 0.204, 0.8782, 0.8235], ["O", 0.6661, 0.8958, 0.376], ["O", 0.8051, 0.5031, 0.6307], ["Mg", 0.582, 0.6556, 0.4782], ["O", 0.8183, 0.2679, 0.771], ["O", 0.2778, 0.8202, 0.2604], ["Zr", 0.9714, 0.8777, 0.3585], ["O", 0.6798, 0.3448, 0.8684], ["O", 0.2214, 0.199, 0.4417], ["Zr", 0.0401, 0.7363, 0.7711], ["O", 0.033, 0.7417, 0.3094], ["Zr", 0.0494, 0.1257, 0.4929], ["O", 0.4481, 0.9847, 0.6936], ["O", 0.8932, 0.6725, 0.3993], ["O", 0.6242, 0.8701, 0.7067], ["O", 0.002, 0.8128, 0.5591], ["O", 0.0261, 0.6037, 0.8316], ["O", 0.6927, 0.67, 0.7139], ["Zr", 0.284, 0.7128, 0.4539], ["O", 0.4833, 0.0443, 0.3294], ["Zr", 0.6545, 0.0825, 0.7271], ["O", 0.0282, 0.3368, 0.6357], ["Zr", 0.8574, 0.8657, 0.579], ["O", 0.6715, 0.2524, 0.233], ["Mg", 0.2317, 0.5076, 0.3551], ["O", 0.9396, 0.8418, 0.7894], ["Zr", 0.3285, 0.3773, 0.7639], ["Zr", 0.2604, 0.4514, 0.5203], ["O", 0.0435, 0.3092, 0.5164], ["O", 0.1826, 0.3081, 0.3456], ["Zr", 0.2683, 0.7999, 0.677], ["O", 0.7825, 0.297, 0.5601], ["H", 0.7875, 0.6655, 0.2933], ["H", 0.6278, 0.2275, 0.1978], ["H", 0.3418, 0.8222, 0.2334], ["H", 0.0576, 0.7541, 0.2712], ["H", 0.3867, 0.5387, 0.8525], ["H", 0.0171, 0.3572, 0.8895], ["H", 0.1981, 0.83, 0.8571], ["H", 0.9227, 0.7969, 0.8975]]}, "structure_after_r2scan": {"lattice_angstrom": [[11.0, 0.0, 0.0], [-5.5, 9.526, 0.0], [0.0, 0.0, 24.584]], "sites_fractional": [["Mo", 0.1667, 0.6684, 0.059], ["S", 0.8343, 0.3359, 0.9951], ["S", 0.8348, 0.3355, 0.1222], ["Mo", 0.3331, 0.0016, 0.0592], ["S", 0.0001, 0.6698, 0.9959], ["S", 0.0006, 0.6679, 0.1231], ["Mo", 0.1676, 0.1689, 0.0596], ["S", 0.8332, 0.835, 0.9968], ["S", 0.8332, 0.8355, 0.1236], ["Mo", 0.3336, 0.502, 0.059], ["S", 0.0005, 0.1677, 0.9957], ["S", 0.0007, 0.1694, 0.1229], ["Mo", 0.5008, 0.8356, 0.0589], ["S", 0.167, 0.5021, 0.9952], ["S", 0.1668, 0.5019, 0.1225], ["Mo", 0.5003, 0.336, 0.0587], ["S", 0.1664, 0.0016, 0.9971], ["S", 0.1676, 0.0023, 0.1236], ["Mo", 0.6668, 0.6686, 0.0599], ["S", 0.3331, 0.3351, 0.9954], ["S", 0.3345, 0.3362, 0.1227], ["Mo", 0.8336, 0.0021, 0.0597], ["S", 0.5011, 0.6687, 0.9956], ["S", 0.4996, 0.6688, 0.1229], ["Mo", 0.6678, 0.1691, 0.0587], ["S", 0.3334, 0.8354, 0.9953], ["S", 0.334, 0.8349, 0.1222], ["Mo", 0.834, 0.502, 0.0591], ["S", 0.5003, 0.1684, 0.9954], ["S", 0.4996, 0.1686, 0.1213], ["Mo", 0.0002, 0.8355, 0.0601], ["S", 0.6676, 0.5033, 0.9956], ["S", 0.667, 0.5012, 0.1228], ["Mo", 0.0006, 0.3353, 0.0589], ["S", 0.668, 0.0021, 0.9954], ["S", 0.6665, 0.0025, 0.1227], ["Zr", 0.3633, 0.1063, 0.7194], ["O", 0.5055, 0.2899, 0.5688], ["O", 0.9947, 0.085, 0.7366], ["Zr", 0.6759, 0.4783, 0.6958], ["Zr", 0.3752, 0.3361, 0.6198], ["O", 0.9134, 0.435, 0.424], ["O", 0.5792, 0.5202, 0.6246], ["O", 0.1804, 0.6494, 0.7381], ["O", 0.6916, 0.114, 0.4714], ["O", 0.8389, 0.5397, 0.7546], ["O", 0.1386, 0.7662, 0.4823], ["Zr", 0.4811, 0.2423, 0.8409], ["O", 0.5165, 0.1391, 0.7797], ["O", 0.3687, 0.073, 0.5017], ["O", 0.2317, 0.6258, 0.5337], ["Zr", 0.2721, 0.1987, 0.3561], ["O", 0.3962, 0.5346, 0.7114], ["O", 0.3215, 0.125, 0.6394], ["O", 0.1795, 0.8989, 0.718], ["O", 0.0397, 0.4304, 0.325], ["Zr", 0.5827, 0.2474, 0.3036], ["Zr", 0.8415, 0.4205, 0.82], ["O", 0.1977, 0.9685, 0.3541], ["O", 0.9889, 0.9224, 0.4421], ["Zr", 0.309, 0.866, 0.3373], ["Zr", 0.6994, 0.4729, 0.5532], ["O", 0.3083, 0.4776, 0.6032], ["O", 0.1278, 0.377, 0.7553], ["O", 0.4179, 0.8977, 0.4113], ["O", 0.2475, 0.252, 0.5406], ["O", 0.909, 0.5435, 0.5233], ["Zr", 0.8696, 0.3124, 0.4864], ["O", 0.5913, 0.6025, 0.4016], ["Zr", 0.9422, 0.733, 0.4766], ["O", 0.0125, 0.8726, 0.9013], ["Mg", 0.6545, 0.4632, 0.4034], ["O", 0.6467, 0.8069, 0.5896], ["Zr", 0.5507, 0.6971, 0.6615], ["Zr", 0.9819, 0.2305, 0.3546], ["O", 0.3166, 0.1328, 0.8893], ["Mg", 0.1635, 0.538, 0.8066], ["Zr", 0.0045, 0.1431, 0.6572], ["Zr", 0.9594, 0.1961, 0.7952], ["O", 0.4633, 0.2813, 0.397], ["Zr", 0.6348, 0.9413, 0.5307], ["O", 0.0989, 0.6011, 0.639], ["O", 0.802, 0.1296, 0.6697], ["O", 0.7769, 0.1854, 0.347], ["O", 0.492, 0.4129, 0.8126], ["O", 0.2547, 0.8632, 0.599], ["Zr", 0.4078, 0.0636, 0.5779], ["O", 0.2759, 0.1606, 0.7827], ["O", 0.0222, 0.0694, 0.3371], ["Zr", 0.5988, 0.7259, 0.3449], ["O", 0.9546, 0.1931, 0.4329], ["O", 0.4625, 0.3326, 0.7057], ["O", 0.5598, 0.0214, 0.5817], ["Zr", 0.2036, 0.4938, 0.6747], ["O", 0.6655, 0.2674, 0.6875], ["O", 0.2666, 0.5342, 0.4403], ["O", 0.0496, 0.1456, 0.8525], ["O", 0.7352, 0.4318, 0.3363], ["O", 0.6442, 0.3904, 0.4776], ["O", 0.5016, 0.781, 0.4865], ["O", 0.3143, 0.506, 0.828], ["Zr", 0.8302, 0.3228, 0.6371], ["O", 0.7488, 0.672, 0.5189], ["Zr", 0.8127, 0.8822, 0.741], ["O", 0.4025, 0.2375, 0.292], ["O", 0.8782, 0.9085, 0.661], ["O", 0.83, 0.9715, 0.5145], ["O", 0.7646, 0.0156, 0.787], ["O", 0.2111, 0.2815, 0.6764], ["O", 0.1758, 0.6812, 0.3782], ["Zr", 0.1355, 0.0255, 0.8503], ["O", 0.3733, 0.7044, 0.6533], ["Zr", 0.63, 0.037, 0.3947], ["O", 0.0145, 0.074, 0.582], ["O", 0.7896, 0.7779, 0.3055], ["O", 0.9866, 0.3582, 0.8543], ["Zr", 0.9484, 0.5347, 0.3533], ["O", 0.4501, 0.4731, 0.5053], ["Zr", 0.4122, 0.2673, 0.4817], ["O", 0.4136, 0.699, 0.3285], ["Zr", 0.096, 0.6806, 0.5663], ["O", 0.2056, 0.8768, 0.8237], ["O", 0.695, 0.9022, 0.3835], ["O", 0.8042, 0.5007, 0.6317], ["Mg", 0.5819, 0.6541, 0.4773], ["O", 0.8211, 0.2683, 0.771], ["O", 0.2653, 0.8256, 0.2587], ["Zr", 0.9842, 0.8778, 0.3596], ["O", 0.6805, 0.3438, 0.8685], ["O", 0.2162, 0.1928, 0.4406], ["Zr", 0.0427, 0.735, 0.7708], ["O", 0.9943, 0.7188, 0.3031], ["Zr", 0.049, 0.1273, 0.4938], ["O", 0.4503, 0.9848, 0.6935], ["O", 0.8876, 0.6698, 0.3992], ["O", 0.6238, 0.8685, 0.709], ["O", 0.9969, 0.8047, 0.5608], ["O", 0.0287, 0.6033, 0.8316], ["O", 0.6927, 0.6689, 0.7153], ["Zr", 0.2883, 0.7224, 0.4556], ["O", 0.5048, 0.0467, 0.3293], ["Zr", 0.6534, 0.0784, 0.7291], ["O", 0.0229, 0.3376, 0.64], ["Zr", 0.8595, 0.8656, 0.5805], ["O", 0.6597, 0.2546, 0.2318], ["Mg", 0.2411, 0.5298, 0.3568], ["O", 0.9444, 0.8424, 0.7893], ["Zr", 0.3291, 0.3761, 0.7641], ["Zr", 0.2597, 0.4557, 0.5207], ["O", 0.0432, 0.3133, 0.5193], ["O", 0.2088, 0.3371, 0.3471], ["Zr", 0.2703, 0.8001, 0.676], ["O", 0.7733, 0.2969, 0.5611], ["H", 0.8098, 0.7164, 0.2841], ["H", 0.607, 0.2133, 0.199], ["H", 0.3084, 0.8177, 0.2258], ["H", 0.0662, 0.7499, 0.2752], ["H", 0.3933, 0.5427, 0.8521], ["H", 0.0143, 0.355, 0.8912], ["H", 0.2, 0.8278, 0.857], ["H", 0.9219, 0.7953, 0.892]]}, "definitions": "The barrier for holes is the channel's valence edge less the insulator's, and that for electrons is the insulator's conduction edge less the channel's. By our own rule, the glass's valence edge passes over one filled level for every 20 anions, which in oxides usually puts it 0.2 to 0.7 eV under the highest, and with nitrogen can put it further. Its conduction edge passes over up to as many empty levels that are spread over fewer than ten atoms.", "run_times": ["r²SCAN and HSE06 on the channel in our DFT code, 2 runs (3 to 12 atoms): 8 to 30 s each on 16 vCPUs (AMD EPYC, Intel Xeon).", "melt, quench and vibrations of the glass with PET-MAD, 6 runs (104 atoms): 2,527 to 2,628 s each on 4 vCPUs (AMD EPYC).", "r²SCAN relaxation of the glass in our DFT code, 6 runs (104 atoms): 164 to 568 s each on 16 vCPUs (AMD EPYC).", "levels of the glass in our DFT code, once with HSE06 and twice with dielectric-dependent PBE0, 6 runs (104 atoms): 197 to 679 s each on 16 vCPUs (AMD EPYC, Intel Xeon).", "melt and quench of the film with PET-MAD, 16 runs (125 atoms): 1,475 to 3,517 s each on 4 vCPUs (AMD EPYC).", "relaxation of the sheet on the film with PET-MAD and D3, 16 runs (161 atoms): 392 to 826 s each on 4 vCPUs (AMD EPYC).", "r²SCAN+rVV10 relaxation of the stack in our DFT code, 16 runs (161 atoms): 52 to 155 s each on 16 vCPUs (AMD EPYC, Intel Xeon)."]}